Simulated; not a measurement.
{"formula": "Na2MnTiS4", "space_group": "P2/m", "property": "band gap", "method": {"name": "HSE06, without phonons or spin–orbit coupling", "program": "dft", "known_error": "In our tests HSE06 and r²SCAN disagreed on which magnets are half-metals, as on Co₂MnSi and Co₂FeSi, and we have no test of one spin's gap against measurement."}, "notes": ["HSE06 exaggerates a metal's splitting of the spins, and can make a half-metal of one that really has no such gap, or no moments.", "The calculation keeps the crystal's symmetry, so it could miss a gap that needs orbitals or charges to order, or atoms to pair.", "The remaining notes are on the crystal's structure and ground state.", "Without a U, r²SCAN can turn an insulating sulfide or selenide with moments into a metal, as r²SCAN did GaV₄S₈ in our tests, though most such metals had no gap in HSE06 either.", "r²SCAN can give a metal moments that are too large, or that the real one lacks, and can choose the wrong order."], "caution": "The crystal's structure or ground state is in some doubt; see the notes after the results.", "structure": {"cell": {"a": 6.424, "b": 3.599, "c": 6.85, "beta": 108.45}, "sites": [["Na", "1a", 0, 0, 0], ["Na", "1e", 0.5, 0.5, 0], ["Mn", "1f", 0, 0.5, 0.5], ["Ti", "1g", 0.5, 0, 0.5], ["S", "2m", 0.243, 0, 0.7043], ["S", "2n", 0.2763, 0.5, 0.2863]], "relaxed_in": "r²SCAN", "starting_structure": "a calculated one, made by putting other elements into a structure from the Materials Project or the Crystallography Open Database and relaxing it with the learned potential PET-OMat"}, "values": {"band_gap_eV": 0.0, "gap_of_one_spin_eV": 1.39}, "ground_state": {"method": "r²SCAN", "program": "dft", "energy_above_hull_meV_per_atom": 8, "band_gap_eV": 0.0, "magnetic_order": "ferromagnetic", "kind_of_order_is_decided_in_this_method": false}, "notes_on_the_results": {"notes": ["The valence and conduction bands overlap, by at least 0.06 eV.", "It is a half-metal in HSE06: the minority spin has a gap of 1.39 eV, with the Fermi level about 1.3 eV above the gap's lower edge.", "In r²SCAN it is a half-metal too.", "The remaining notes are on the crystal's structure and ground state.", "The magnetic order is undecided, since the lowest states are too close to rank with confidence."]}, "run_times": {"this_property": ["HSE06 single point with band energies, 2 runs (8 atoms, 96 k-points, bands at 8 k-points, spin-polarised): 36 to 60 s each on 16 vCPUs.", "PBEsol+U single point, 6 runs (8 atoms, 16 k-points, spin-polarised): 5 to 10 s each on 4 vCPUs (Intel Xeon), summing to 44 s.", "PBEsol+U search for the lowest filling of the orbitals (8 atoms, 16 k-points, spin-polarised, light settings): 64 s on 4 vCPUs (AMD EPYC 9R45).", "Together these used 33 vCPU-minutes."]}}